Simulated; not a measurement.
{"formula": "AgCdPuO5", "space_group": "C2/c", "property": "magnetic ground state among collinear orders", "method": {"name": "r²SCAN+U (U = 1 eV on Pu)", "program": "dft", "known_error": "Our tests don't give its error for the magnetic order of a compound of Np or Pu, and it can choose the wrong order, or give one to a crystal that really has none."}, "notes": ["The moments are spins alone, and a site's is that within a sphere whose radius is about 0.4 of its atom's shortest bond.", "A label such as O2 counts that element's sites, in the structure's order.", "The values with spin–orbit coupling rest on a further run, with no atom moved and the spins started along c. All the others leave it out. A small change in an actinide's spin doesn't show that the coupling matters little.", "The moments on plutonium are the spins alone, without the orbital moment, which opposes the spin and is usually as large or larger. The real moments on plutonium, and their order, may be quite different, or they may vanish.", "With spin–orbit coupling a gap in r²SCAN+U is usually too narrow, so it needn't be nearer the real one than the gap without."], "caution": "Some of these results are doubtful; see the notes after them.", "structure": {"cell": {"a": 7.28, "b": 10.566, "c": 7.108, "beta": 109.25}, "sites": [["Ag", "4e", 0, 0.5108, 0.25], ["Cd", "4e", 0, 0.0135, 0.25], ["Pu", "4c", 0.25, 0.25, 0], ["O", "4e", 0, 0.7937, 0.25], ["O", "8f", 0.0962, 0.3202, 0.121], ["O", "8f", 0.1977, 0.0615, 0.0928]], "relaxed_in": "r²SCAN+U (U = 1 eV on Pu)", "starting_structure": "a calculated one from the Alexandria database"}, "values": {"magnetic_order": "antiferromagnetic", "kind_of_order_is_decided_in_this_method": true, "net_moment_μB_per_formula_unit": 0.0, "site_moments_μB": {"Pu": [1.07, -1.07], "O2": [0.05, -0.05], "O3": [0.07, -0.07]}, "with_spin_orbit": {"sizes_of_spin_moments_μB": {"Pu": 0.98}}, "without_it_on_the_same_k_points": {"sizes_of_spin_moments_μB": {"Pu": 1.07}}, "list_of_orders": [{"order": "the ground state's order (spins opposed in all of the Pu–Pu pairs at 4.17 Å, all at 5.87 Å, none at 6.37 Å and all at 6.42 Å)", "energy_meV_per_magnetic_atom": -2.1}, {"order": "spins opposed in half of the Pu–Pu pairs at 4.17 Å, half at 5.87 Å, half at 6.37 Å and all at 6.42 Å", "energy_meV_per_magnetic_atom": -1.9}, {"order": "spins opposed in none of the Pu–Pu pairs at 4.17 Å, none at 5.87 Å, all at 6.37 Å and all at 6.42 Å", "energy_meV_per_magnetic_atom": -1.8}, {"order": "spins opposed in all of the Pu–Pu pairs at 4.17 Å, none at 5.87 Å, half at 6.37 Å and half at 6.42 Å", "energy_meV_per_magnetic_atom": -1.7}, {"order": "parallel spins", "energy_meV_per_magnetic_atom": 0}]}, "ground_state": {"method": "r²SCAN+U", "program": "dft", "energy_above_hull_meV_per_atom": 186}, "notes_on_the_results": {"notes": ["By their coarse meshes of k-points, the list's energies can be several meV off.", "Spins are opposed in all of the Pu–Pu pairs at 4.17 Å and in all at 5.87 Å. The spins form alternating (100) layers, 3.4 Å apart. The pairs that O bridges at over 140° are Pu–O–Pu at 4.17 Å (155°), all opposed.", "This is the lowest state found from nine collinear starts. The list's distances and energies, per Pu, are from rougher runs with fewer k-points, on the structure relaxed from parallel spins. With the full k-points, and relaxed only where that promised a gain, this state lies 2.2 meV per Pu below parallel spins. Relaxing this order promised next to no gain, so its structure is the one to which the parallel start relaxed. The list leaves out further states, from −1.4 up.", "The electrons with a U may settle in several states, and this is the lowest that a search found in this cell.", "The ground state's band edges weren't searched for again with spin–orbit coupling, so its gap with that may be too wide."]}}